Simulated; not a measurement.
{"material": "amorphous SiO₂/largely crystalline HfO₂ with an oxide layer of 50% Sr and 50% Ti", "family": "dipole layers between amorphous silica and largely crystalline hafnia", "design": {"dopant": "Sr", "codopant": "Ti", "share": 50}, "added_cations_1e14_per_cm2": {"Sr": 3.63, "Ti": 3.63}, "method": "Learned potentials made this structure. NEP89 quenched the two films, and PET-MAD relaxed them, and then, with every mass set to 25 u, melted the middle of the stack at 5000 K, held it at 3200 K for 4.5 ps, cooled it to 1400 K in 9 ps and then to 100 K, and relaxed it. r²SCAN at 500 eV (PAW, Γ point, dipole correction) then relaxed it for up to 12 steps, towards 0.12 eV/Å. Atoms tagged 0 stayed where the potentials put them, and those tagged 2 moved as one body. The undoped stacks' and crystalline oxides' values were calculated beforehand in the DFT code, with the same PAW files. A threshold shift is the vacuum step of a blank, which is the same stack with a layer of HfO₂, less this stack's.", "check_against_measurements": "This method missed its check: for six elements, differences between mean shifts were 0.32 V off, where 0.25 was allowed and predicting no change gives 0.44. That supports a large change's direction, and not its size. The other quantities are unchecked. Measured with Sr alone, in other stacks: the most negative of five caps of unknown dose (Kirsch et al., Applied Physics Letters, 2008), whose shifts were 0.25 to 0.6 V in size (Sivasubramani et al., VLSI Symposium 2007). Measured with Ti alone, in other stacks: about +0.25 V for 1 nm of its oxide (Maeng et al., Applied Physics Letters 96, 082905, 2010).", "limits": "There is no silicon channel, gate metal or fixed charge, and the layer was put at the interface by hand. The potentials have no explicit long-range electrostatics. PET-MAD's energies favour large dipoles more than r²SCAN's do, so it probably exaggerates differences between layers. The slab's free faces can set its gap. The melt's height is fixed by an assumed volume for each oxide, which the added thickness mostly repeats.", "note": "This is one small glass. Its step scatters from glass to glass by 0.6 to 1.2 V, depending on the layer, so only the mean of many is a prediction. A state's shares are as the DFT code divides it among the atoms, and another division would give other shares.", "zero_of_the_shifts": "The blank only adds HfO₂ to HfO₂, which should shift nothing, yet its vacuum step lies 0.26 ± 0.05 V from that of the stack with no layer, for an unknown cause. So the zero of these shifts is unsure by about that much, and those from the blank were mostly more negative than the measured ones.", "threshold_shift_of_all_cells_V": {"mean": -0.597, "standard_error": 0.075, "cells": 128, "mean_from_the_stack_with_no_layer": -0.332}, "r2SCAN": {"vacuum_step_hafnia_less_silica_eV": 0.304, "slab_gap_eV": 3.247, "highest_filled_state_shares": {"O": 0.95, "Si": 0.0, "Hf": 0.05, "Sr": 0.0, "Ti": 0.0}, "lowest_empty_state_shares": {"O": 0.2, "Si": 0.01, "Hf": 0.01, "Sr": 0.0, "Ti": 0.78}, "threshold_shift_V": -1.805, "largest_force_left_eV_per_angstrom": 0.084, "dopants": {"Sr": {"effective_coordination_number": 5.06, "oxygen_bond_angstrom": 2.541, "share_of_its_oxygens_on_Si": 0.7, "share_of_its_oxygens_on_Hf": 0.3}, "Ti": {"effective_coordination_number": 4.03, "oxygen_bond_angstrom": 1.832, "share_of_its_oxygens_on_Si": 0.6, "share_of_its_oxygens_on_Hf": 0.33}}, "Si_O_Si_bridges": 41, "oxygens_on_one_Si": 14, "O_O_bonds": 0}, "structure_from_the_learned_potentials": {"cell_angstrom": [10.5, 10.5, 29.0], "elements": "O Si O O O O Si O O O Si O O O Si O O Si O Si O Si O O O Si O Si Si O Si Si O O O O Si O O O O O Si O O O O O Si Si Si Si O O O O O O O O Si O O Si Si Si O O Si O Si O O Hf O Hf Hf Hf Hf O Hf O Hf Hf O O Hf O Hf O Hf O Hf O O Hf O O O Hf O Hf O O O O O O O O O O Hf O O O O O O O O O O O Hf Hf Hf O Hf O O Hf O O O O Hf O Hf O Hf O O O Sr O O Sr Sr O O O Ti O O Ti O O Sr Ti Ti O O O", "tags": "01010000100110100100010101110100001000111101111011010101101111101001001111221122122112121211222211111221222112212122211112221221111212111222212111111111111111111111", "positions_angstrom": [[2.121, 7.28, 5.228], [6.082, 8.428, 9.974], [10.264, 1.556, 7.963], [10.031, 2.224, 13.564], [2.691, 8.242, 7.718], [8.355, 8.876, 6.783], [4.831, 10.38, 6.112], [0.05, 10.174, 6.002], [7.346, 1.807, 13.642], [6.27, 8.581, 8.351], [0.687, 0.964, 6.74], [1.947, 9.272, 11.074], [1.242, 2.564, 10.003], [10.127, 7.461, 5.599], [0.74, 8.187, 11.13], [0.096, 8.623, 8.015], [5.405, 4.219, 6.378], [5.969, 5.488, 10.098], [1.073, 3.748, 7.568], [0.381, 2.865, 8.722], [3.674, 9.359, 5.534], [8.181, 3.231, 9.991], [3.021, 3.514, 5.705], [4.587, 9.363, 14.728], [0.8, 4.905, 5.244], [2.156, 5.012, 15.503], [9.545, 5.594, 13.784], [3.659, 10.297, 13.79], [0.868, 6.426, 5.812], [7.206, 4.503, 10.056], [1.425, 3.586, 5.993], [3.498, 0.993, 8.335], [4.831, 1.484, 5.638], [4.603, 10.494, 7.704], [7.535, 1.943, 9.373], [6.742, 6.724, 6.621], [9.913, 8.779, 6.553], [4.023, 2.496, 7.937], [3.386, 0.608, 9.88], [2.088, 9.84, 13.854], [9.744, 8.844, 10.97], [8.155, 8.691, 13.288], [6.857, 8.356, 6.865], [4.99, 5.212, 11.361], [0.658, 7.195, 12.378], [9.547, 3.716, 9.215], [6.554, 6.966, 10.386], [1.055, 6.288, 7.431], [5.083, 5.264, 13.011], [0.297, 6.632, 13.866], [1.317, 7.613, 8.321], [8.423, 9.362, 11.916], [0.813, 2.128, 5.59], [7.182, 9.359, 10.754], [2.126, 0.716, 7.482], [4.13, 10.224, 12.246], [5.22, 7.281, 16.815], [6.137, 9.443, 5.869], [8.787, 0.458, 11.889], [1.159, 7.232, 9.865], [3.472, 9.817, 10.857], [3.607, 1.387, 14.083], [4.179, 3.952, 13.405], [5.452, 5.758, 6.992], [8.71, 1.86, 12.737], [3.242, 7.932, 6.2], [4.287, 6.706, 6.385], [4.52, 8.723, 10.247], [4.372, 2.923, 6.394], [5.309, 5.519, 8.598], [3.907, 2.873, 14.591], [8.69, 3.03, 11.569], [4.353, 9.791, 20.151], [7.991, 5.621, 18.191], [2.572, 3.379, 21.751], [4.322, 4.794, 22.236], [4.209, 5.764, 18.102], [9.6, 3.029, 19.667], [4.322, 10.041, 22.25], [6.076, 5.906, 21.956], [6.051, 8.501, 19.681], [9.571, 3.376, 21.755], [0.822, 4.791, 22.236], [2.563, 8.281, 19.634], [5.197, 2.727, 15.546], [2.572, 0.654, 21.954], [9.531, 8.315, 19.578], [4.321, 8.667, 23.722], [0.906, 0.434, 18.408], [7.818, 3.418, 23.709], [4.339, 0.575, 18.537], [7.799, 6.213, 16.102], [9.573, 2.125, 23.338], [2.571, 8.627, 21.766], [4.319, 3.422, 23.707], [0.823, 10.039, 22.25], [9.645, 1.629, 18.087], [9.661, 6.875, 18.061], [0.868, 1.954, 19.87], [0.827, 5.703, 18.425], [4.473, 7.248, 19.56], [7.824, 4.791, 22.24], [0.822, 6.225, 23.767], [7.813, 9.758, 20.124], [4.323, 0.982, 23.767], [6.069, 3.381, 21.752], [6.07, 8.629, 21.767], [2.46, 6.895, 18.16], [7.809, 2.013, 19.842], [0.823, 0.981, 23.768], [0.825, 3.42, 23.707], [9.36, 9.595, 18.061], [2.572, 7.372, 23.346], [4.352, 1.989, 19.959], [7.828, 6.225, 23.77], [9.572, 0.648, 21.959], [6.074, 0.654, 21.956], [2.629, 4.404, 18.166], [0.811, 4.484, 20.088], [6.061, 9.779, 18.14], [0.78, 7.233, 19.926], [9.574, 5.904, 21.952], [9.57, 8.625, 21.765], [4.322, 6.226, 23.766], [6.06, 3.264, 19.592], [7.821, 10.039, 22.252], [6.073, 2.129, 23.337], [2.665, 9.697, 18.243], [2.607, 3.09, 19.645], [6.016, 1.819, 18.074], [0.751, 9.724, 20.044], [2.573, 2.13, 23.336], [7.6, 7.242, 19.381], [2.571, 5.906, 21.951], [2.456, 3.398, 15.203], [2.619, 1.661, 18.073], [7.807, 0.569, 18.392], [7.823, 0.98, 23.772], [9.574, 7.372, 23.346], [0.822, 8.667, 23.722], [6.074, 7.374, 23.348], [4.353, 4.539, 20.043], [7.818, 8.666, 23.723], [7.834, 4.544, 20.051], [8.096, 8.727, 15.704], [10.484, 7.882, 14.858], [2.554, 8.087, 15.843], [0.674, 3.735, 11.974], [0.006, 2.589, 15.932], [9.554, 4.312, 18.115], [3.562, 5.632, 15.985], [0.834, 5.094, 16.396], [4.251, 7.526, 15.36], [1.624, 5.673, 14.076], [4.581, 6.639, 13.688], [6.943, 2.106, 15.401], [7.686, 0.701, 16.236], [8.111, 3.521, 15.616], [8.634, 0.031, 9.108], [7.992, 5.136, 14.714], [1.292, 9.184, 15.329], [6.087, 4.749, 18.084], [6.615, 5.027, 13.547], [0.766, 0.097, 16.328]]}, "structure_after_r2SCAN": {"cell_angstrom": [10.5, 10.5, 29.0], "elements": "O Si O O O O Si O O O Si O O O Si O O Si O Si O Si O O O Si O Si Si O Si Si O O O O Si O O O O O Si O O O O O Si Si Si Si O O O O O O O O Si O O Si Si Si O O Si O Si O O Hf O Hf Hf Hf Hf O Hf O Hf Hf O O Hf O Hf O Hf O Hf O O Hf O O O Hf O Hf O O O O O O O O O O Hf O O O O O O O O O O O Hf Hf Hf O Hf O O Hf O O O O Hf O Hf O Hf O O O Sr O O Sr Sr O O O Ti O O Ti O O Sr Ti Ti O O O", "tags": "01010000100110100100010101110100001000111101111011010101101111101001001111221122122112121211222211111221222112212122211112221221111212111222212111111111111111111111", "positions_angstrom": [[2.121, 7.28, 5.228], [6.104, 8.401, 9.974], [10.264, 1.556, 7.963], [10.075, 2.137, 13.518], [2.691, 8.242, 7.718], [8.355, 8.876, 6.783], [4.831, 10.38, 6.112], [0.05, 10.174, 6.002], [7.375, 1.746, 13.554], [6.27, 8.581, 8.351], [0.687, 0.964, 6.74], [1.984, 9.251, 11.052], [1.259, 2.543, 9.982], [10.127, 7.461, 5.599], [0.782, 8.162, 11.122], [0.096, 8.623, 8.015], [5.405, 4.219, 6.378], [5.993, 5.463, 10.082], [1.073, 3.748, 7.568], [0.381, 2.865, 8.722], [3.674, 9.359, 5.534], [8.212, 3.215, 9.98], [3.021, 3.514, 5.705], [4.679, 9.296, 14.681], [0.8, 4.905, 5.244], [2.219, 4.943, 15.423], [9.639, 5.483, 13.696], [3.742, 10.224, 13.759], [0.868, 6.426, 5.812], [7.232, 4.484, 10.03], [1.425, 3.586, 5.993], [3.498, 0.993, 8.335], [4.831, 1.484, 5.638], [4.603, 10.494, 7.704], [7.578, 1.929, 9.343], [6.742, 6.724, 6.621], [9.913, 8.779, 6.553], [4.023, 2.496, 7.937], [3.4, 0.589, 9.873], [2.172, 9.768, 13.799], [9.785, 8.805, 10.945], [8.226, 8.661, 13.274], [6.857, 8.356, 6.865], [4.998, 5.172, 11.314], [0.719, 7.158, 12.35], [9.557, 3.719, 9.183], [6.588, 6.937, 10.364], [1.055, 6.288, 7.431], [5.135, 5.188, 12.96], [0.372, 6.54, 13.816], [1.317, 7.613, 8.321], [8.467, 9.321, 11.896], [0.813, 2.128, 5.59], [7.212, 9.321, 10.748], [2.126, 0.716, 7.482], [4.203, 10.189, 12.208], [5.273, 7.199, 16.776], [6.137, 9.443, 5.869], [8.834, 0.419, 11.817], [1.184, 7.214, 9.851], [3.508, 9.788, 10.839], [3.691, 1.311, 14.064], [4.232, 3.868, 13.326], [5.452, 5.758, 6.992], [8.75, 1.811, 12.682], [3.242, 7.932, 6.2], [4.287, 6.706, 6.385], [4.538, 8.688, 10.214], [4.372, 2.923, 6.394], [5.309, 5.519, 8.598], [3.972, 2.811, 14.536], [8.754, 2.994, 11.534], [4.374, 9.701, 20.031], [8.01, 5.522, 18.086], [2.591, 3.278, 21.636], [4.341, 4.692, 22.121], [4.235, 5.664, 18.038], [9.624, 2.944, 19.56], [4.341, 9.939, 22.135], [6.095, 5.804, 21.841], [6.065, 8.414, 19.569], [9.59, 3.274, 21.64], [0.841, 4.689, 22.121], [2.584, 8.187, 19.53], [5.263, 2.714, 15.485], [2.59, 0.552, 21.839], [9.54, 8.223, 19.468], [4.34, 8.565, 23.607], [0.936, 0.35, 18.322], [7.837, 3.316, 23.594], [4.362, 0.488, 18.428], [7.831, 6.118, 15.975], [9.592, 2.023, 23.223], [2.59, 8.526, 21.651], [4.337, 3.32, 23.592], [0.842, 9.937, 22.135], [9.668, 1.535, 17.997], [9.672, 6.786, 17.944], [0.893, 1.856, 19.768], [0.846, 5.625, 18.326], [4.494, 7.158, 19.47], [7.843, 4.69, 22.125], [0.84, 6.124, 23.652], [7.833, 9.666, 20.005], [4.341, 0.881, 23.652], [6.088, 3.279, 21.637], [6.088, 8.527, 21.652], [2.489, 6.8, 18.068], [7.829, 1.927, 19.743], [0.842, 0.879, 23.653], [0.844, 3.318, 23.592], [9.366, 9.494, 17.938], [2.591, 7.27, 23.231], [4.377, 1.902, 19.837], [7.846, 6.123, 23.655], [9.591, 0.546, 21.844], [6.093, 0.552, 21.841], [2.639, 4.306, 18.044], [0.83, 4.386, 19.971], [6.085, 9.697, 18.026], [0.79, 7.138, 19.809], [9.592, 5.802, 21.837], [9.589, 8.523, 21.65], [4.341, 6.125, 23.651], [6.087, 3.169, 19.478], [7.84, 9.937, 22.137], [6.091, 2.027, 23.222], [2.681, 9.608, 18.14], [2.625, 2.998, 19.532], [6.05, 1.741, 17.961], [0.755, 9.621, 19.927], [2.592, 2.028, 23.221], [7.603, 7.155, 19.244], [2.59, 5.804, 21.836], [2.506, 3.33, 15.112], [2.638, 1.577, 17.957], [7.823, 0.484, 18.305], [7.841, 0.878, 23.657], [9.592, 7.27, 23.231], [0.841, 8.565, 23.607], [6.093, 7.273, 23.232], [4.366, 4.446, 19.917], [7.836, 8.564, 23.608], [7.869, 4.455, 19.925], [8.218, 8.63, 15.706], [10.569, 7.777, 14.818], [2.643, 8.031, 15.786], [0.823, 3.622, 12.054], [0.036, 2.538, 15.901], [9.585, 4.216, 17.99], [3.62, 5.561, 15.908], [0.872, 5.051, 16.272], [4.338, 7.454, 15.312], [1.717, 5.597, 13.977], [4.663, 6.566, 13.633], [6.991, 2.028, 15.323], [7.736, 0.628, 16.135], [8.174, 3.437, 15.526], [8.685, 0.018, 9.15], [8.056, 5.038, 14.614], [1.362, 9.106, 15.272], [6.114, 4.654, 17.974], [6.679, 4.921, 13.436], [0.796, 0.022, 16.231]]}, "run_times": ["melt and quench of 2 cells with the learned potential PET-MAD, 64 runs (164 atoms): 2,207 to 5,026 s each on 4 vCPUs (AMD EPYC, Intel Xeon).", "r²SCAN relaxation, 128 runs (164 atoms): 118 to 1,129 s each on 16 vCPUs (AMD EPYC, Intel Xeon).", "HSE06 single point, 4 runs (164 atoms): 443 to 894 s each on 16 vCPUs (AMD EPYC, Intel Xeon)."]}